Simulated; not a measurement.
{"formula": "Co4Ge5", "space_group": "P2_1/m", "property": "electric field gradients and quadrupole couplings", "method": {"name": "r²SCAN", "program": "dft", "known_error": "In our tests on 74 crystals, 83 quadrupole couplings of various elements lay typically 10% from the measured ones, and within 25% four times in five, though small ones can be far off."}, "notes": ["The gradients are for atoms at rest. Vzz is the tensor's principal value of largest size. A coupling is the size of eQVzz/h, for the isotope's tabulated quadrupole moment Q (Stone, IAEA, INDC(NDS)-0833, 2021). A site's number counts its element's sites in the structure's order.", "The remaining notes are on the crystal's structure and ground state.", "r²SCAN puts the magnetic metals Cr, Fe and Co too low in energy beside many of their compounds, so one that has been made can seem unstable, most of all where that element is among its competing phases."], "caution": "Some of these results are doubtful; see the notes after them.", "values": {"sites": {"Co1": {"Vzz_1e21_V_per_m2": -2.52, "asymmetry": 0.06, "Vzz_axis": "towards a neighbouring Ge", "isotope": "59Co", "quadrupole_coupling_size_MHz": 25.6, "highest_NQR_line_MHz": 5.47}, "Co2": {"Vzz_1e21_V_per_m2": -2.89, "asymmetry": 0.6, "Vzz_axis": "towards a neighbouring Ge", "isotope": "59Co", "quadrupole_coupling_size_MHz": 29.4, "highest_NQR_line_MHz": 6.06}, "Co3": {"Vzz_1e21_V_per_m2": -2.84, "asymmetry": 0.21, "Vzz_axis": "at 51° to its shortest bond (to Ge)", "isotope": "59Co", "quadrupole_coupling_size_MHz": 28.8, "highest_NQR_line_MHz": 6.15}, "Co4": {"Vzz_1e21_V_per_m2": 3.05, "asymmetry": 0.92, "Vzz_axis": "along b", "isotope": "59Co", "quadrupole_coupling_size_MHz": 31.0, "highest_NQR_line_MHz": 6.04}, "Ge1": {"Vzz_1e21_V_per_m2": -11.4, "asymmetry": 0.96, "isotope": "73Ge", "quadrupole_coupling_size_MHz": 53.9, "highest_NQR_line_MHz": 8.28}, "Ge2": {"Vzz_1e21_V_per_m2": 11.7, "asymmetry": 0.98, "isotope": "73Ge", "quadrupole_coupling_size_MHz": 55.4, "highest_NQR_line_MHz": 8.47}, "Ge3": {"Vzz_1e21_V_per_m2": 3.96, "asymmetry": 0.92, "isotope": "73Ge", "quadrupole_coupling_size_MHz": 18.8, "highest_NQR_line_MHz": 2.91}, "Ge4": {"Vzz_1e21_V_per_m2": 10.7, "asymmetry": 0.47, "isotope": "73Ge", "quadrupole_coupling_size_MHz": 50.9, "highest_NQR_line_MHz": 8.32}, "Ge5": {"Vzz_1e21_V_per_m2": -6.68, "asymmetry": 0.99, "isotope": "73Ge", "quadrupole_coupling_size_MHz": 31.7, "highest_NQR_line_MHz": 4.83}}}, "structure": {"cell": {"a": 5.782, "b": 3.503, "c": 12.102, "beta": 100.59}, "sites": [["Co", "2e", 0.1096, 0.25, 0.2748], ["Co", "2e", 0.2035, 0.25, 0.0535], ["Co", "2e", 0.2683, 0.25, 0.7253], ["Co", "2e", 0.2992, 0.25, 0.5002], ["Ge", "2e", 0.0112, 0.25, 0.8601], ["Ge", "2e", 0.474, 0.25, 0.2297], ["Ge", "2e", 0.4874, 0.25, 0.9212], ["Ge", "2e", 0.6495, 0.25, 0.6263], ["Ge", "2e", 0.8864, 0.25, 0.416]], "relaxed_in": "r²SCAN", "starting_structure": "a guess, made by putting other elements into a known structure and scaling its cell"}, "ground_state": {"method": "r²SCAN", "program": "dft", "energy_above_hull_meV_per_atom": 81, "magnetic_order": "none"}, "notes_on_the_results": {"notes": ["By Löwdin's projections, Co2's d orbitals hold 8.01 electrons, and dxy + dx²−y² − (dxz + dyz)/2 − dz² is −0.01, with z along the axis of Vzz; Co3's d orbitals hold 8.02 electrons, and dxy + dx²−y² − (dxz + dyz)/2 − dz² is −0.05, with z along the axis of Vzz; Co4's d orbitals hold 8.04 electrons, and dxy + dx²−y² − (dxz + dyz)/2 − dz² is 0.00, with z along the axis of Vzz. These counts move charge from anions to cations, so they compare only between sites with like neighbours, and to about 0.03 electron. A positive imbalance makes Vzz more positive, but uneven p orbitals, which aren't counted, often outweigh it.", "At Ge1, Ge2, Ge3, Ge4 and Ge5, a coarser mesh of k-points may change the gradient by up to a quarter, or by 0.04 × 10²¹ V/m² where it is small.", "Where the asymmetry is near 1, Vzz's sign and axis say little.", "The remaining notes are on the crystal's structure and ground state.", "Another structure of this formula, one built by analogy with a form of Ir₄Ge₅, in space group P-4c2, lies 8 meV per atom below the crystal."]}, "run_times": {"this_property": ["r²SCAN single point with electric field gradients, 2 runs (18 atoms): 29 s (378 k-points) and 83 s (780 k-points) on 16 vCPUs.", "r²SCAN single point (18 atoms, 378 k-points): 29 s on 16 vCPUs (AMD EPYC).", "Together these used 38 vCPU-minutes."]}}